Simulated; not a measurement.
{"series": "Films of In (space group I4/mmm) with diffuse faces", "what_changes": "the face and the current's direction", "about": "These values are gathered from the members' own records, and the series may have further members that aren't given here. A pair of members is compared in the methods that have both. The methods disagree on it if two put it in opposite orders, each by more than any stated margin, and it's otherwise too close to tell if one is within that margin. Signs are counted likewise. A percentage is null where the mean size is within the margin. Agreement between methods doesn't show that they're right.", "quantities": [{"quantity": "the resistivity at 10 nm and 295 K, in µΩ cm", "methods_and_checks": ["Plane-wave PAW DFT, on perfect crystals, each at its functional's own 0 K lattice. Each film or square line is a flawless single crystal at 295 K, with the bulk's bands, and with walls that are assumed to scatter every electron diffusely. Grain boundaries, liners, surface states and confinement are left out, so the narrowest widths only show that model's limit. It's solved in the relaxation-time approximation, in which each state takes the transport time of the nearest patch of the Fermi surface in the bulk's full Boltzmann solution for scattering by phonons. A mean is over 192 evenly spread orientations, as for long grains in series. This model passed its lab check on elemental metals' films. With diffuse faces the main method differed from 16 measured rises in resistivity of thin single-crystal films, of 6 elemental metals and nearly all from one laboratory, by 39% on average (12 too low), where our limit for passing is 50%, and gave about half of the one magnet's. It differed from 12 less certain values by a factor of 1.5 on average. An earlier study of this model missed a stricter limit on more films. Lines are unchecked. No compound has a firm check. The indices count a conventional cell whose a, b and c are 3.23, 3.23 and 5.03 Å."], "members": [{"member": "(001), with the current along [100]", "r²SCAN": 14.2, "PBEsol": 11.3, "RPBE": 15.9, "r²SCAN with spin–orbit coupling": 14.8}, {"member": "(001), with the current at right angles to [100]", "r²SCAN": 14.2, "PBEsol": 11.3, "RPBE": 15.9, "r²SCAN with spin–orbit coupling": 14.8}, {"member": "(100), with the current along [010]", "r²SCAN": 12.8, "PBEsol": 9.86, "RPBE": 14.3, "r²SCAN with spin–orbit coupling": 13.3}, {"member": "(100), with the current at right angles to [010]", "r²SCAN": 13.1, "PBEsol": 9.83, "RPBE": 14.7, "r²SCAN with spin–orbit coupling": 13.7}, {"member": "(110), with the current along [1-11]", "r²SCAN": 14.1, "PBEsol": 11.0, "RPBE": 15.7, "r²SCAN with spin–orbit coupling": 14.7}, {"member": "(110), with the current at right angles to [1-11]", "r²SCAN": 14.1, "PBEsol": 11.0, "RPBE": 15.8, "r²SCAN with spin–orbit coupling": 14.7}, {"member": "(101), with the current along [010]", "r²SCAN": 13.4, "PBEsol": 10.5, "RPBE": 15.2, "r²SCAN with spin–orbit coupling": 13.9}, {"member": "(101), with the current at right angles to [010]", "r²SCAN": 13.8, "PBEsol": 10.7, "RPBE": 15.3, "r²SCAN with spin–orbit coupling": 14.3}, {"member": "(111), with the current along [1-10]", "r²SCAN": 13.8, "PBEsol": 10.7, "RPBE": 15.2, "r²SCAN with spin–orbit coupling": 14.4}, {"member": "(111), with the current at right angles to [1-10]", "r²SCAN": 13.5, "PBEsol": 10.4, "RPBE": 15.0, "r²SCAN with spin–orbit coupling": 14.1}], "agreement": {"margin": 0.1, "all methods": {"on_each_member's_sign": {"agree": 10, "disagree": 0}, "on_each_pair's_order": {"agree": 34, "disagree": 1, "too_close_to_tell": 10}}, "PBEsol against r²SCAN": {"on_each_member's_sign": {"agree": 10, "disagree": 0}, "on_each_pair's_order": {"agree": 36, "disagree": 0, "too_close_to_tell": 9}, "mean_difference": -3.04, "mean_absolute_difference_as_percent_of_the_mean_size": 22.2, "mean_absolute_difference_in_changes_between_members_as_percent_of_their_mean_size": 24.3}, "RPBE against r²SCAN": {"on_each_member's_sign": {"agree": 10, "disagree": 0}, "on_each_pair's_order": {"agree": 35, "disagree": 0, "too_close_to_tell": 10}, "mean_difference": 1.6, "mean_absolute_difference_as_percent_of_the_mean_size": 11.7, "mean_absolute_difference_in_changes_between_members_as_percent_of_their_mean_size": 25.8}, "r²SCAN with spin–orbit coupling against r²SCAN": {"on_each_member's_sign": {"agree": 10, "disagree": 0}, "on_each_pair's_order": {"agree": 37, "disagree": 0, "too_close_to_tell": 8}, "mean_difference": 0.57, "mean_absolute_difference_as_percent_of_the_mean_size": 4.2, "mean_absolute_difference_in_changes_between_members_as_percent_of_their_mean_size": 8.2}}}]}